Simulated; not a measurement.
{"property": "formation energy and charge levels of a defect in a 2D semiconductor or insulator", "host": "monolayer GaS (GaSe type)", "formula": "GaS", "defect": "an adatom of Y", "symbol": "Y_ad", "series": ["Adatoms on monolayer GaS, with what is put in changing", "Monolayers with Y as an adatom, with the host changing"], "method": "Plane-wave PAW DFT in our DFT code, on a free-standing monolayer that repeats only in its plane, with no symmetry and no vibrations. r²SCAN+rVV10 made 115 rough relaxations in a cell of 48 sites at one k-point, from different sites, remade bonds, random moves and net spins, and from the lowest neutral shapes among 120 relaxations in a learned potential. The search had no starts from the learned potential PET-MAD. In 3,051 other cases its starts gave a neutral form over 0.1 eV (4% of a typical gap) below the other first starts' in 1.0%, and such a form of another defect in 2.4%. That test covered only neutral states. r²SCAN+rVV10 relaxed the lowest few at each charge in the main cell of 144 sites at Γ, and HSE06, which has no dispersion here, relaxed the lowest few of those, and each charge's shape at the next. r²SCAN+rVV10 also tried HSE06's lowest. rev-vdW-DF2 relaxed only r²SCAN+rVV10's lowest, or failing that HSE06's. Each of these three functionals has its own lattice, which is held. Forces were brought under 0.025 eV/Å. The charges from −2 to +2 were tried. The screened hybrid is a single point on HSE06's structure. It is r²SCAN with a share of exact exchange that follows the sheet's calculated screening, from 15% at short range to 100% at long range. Spin–orbit coupling is only in the values that name it, which are single points with any moment along the normal. Each listed charge's lowest state in the main cell was tested by our DFT code's search for lower electronic states. A charged cell is corrected to a lone defect by our own form of the dielectric-slab correction (after Komsa and others, Phys. Rev. X 4, 031044), with r²SCAN+rVV10's static polarisabilities and the far atoms' potentials.", "lab_check_and_known_error": "This kind missed its lab check for levels, sites and ionisation energies, and passed it for the type of doping. The levels were measured by tunnelling in Mo and W dichalcogenides on substrates, while these sheets are free, and are themselves uncertain by 0.1 to 0.35 eV. With spin–orbit shifts added, HSE06's one-electron levels missed 21 measured depths by 0.30 eV on average (14% of the gap, against a mark of 10%), mostly by being shallower, and ordered 87% of clearly different pairs rightly. Its charge transition levels missed 12 by 0.29 eV (15%), the screened hybrid's by 0.27 (14%), and both ordered only 55% rightly. HSE06 had the measured type of doping in 24 of 26 cases, and the site, shape or spin in 10 of 14, some of them measured on thicker crystals, and two hosts' ionisation energies missed by 3% on average. Before doubtful measurements were set aside those were 25 of 29, 10 of 15 and, for three hosts, 6%. No formation energy was checked against a measurement. In r²SCAN+rVV10, and mostly in Mo and W dichalcogenides, a cell about twice as large moved formation energies and levels by 0.02 eV on average (under 1% of the mean energy or gap), though a shallow carrier's can move by 0.2. In that functional VASP repeated 49 formation energies to 0.02 eV on average (0.7% of their mean size), and 99 levels to under 0.01 eV (0.3% of the gap). In 59 cases from across this kind, a search with three times the starts found an HSE06 state that was over 0.1 eV lower (4% of a typical gap) at 10 of 195 charges, by up to 0.85 eV, though at none in a Mo or W dichalcogenide.", "definitions": "A defect counts as named while its guests stay near their sites and no other atom leaves its own by most of a bond. Other defects of the same atoms, such as swaps, weren't searched in full. Charge transition levels are thermodynamic, between the lowest shapes and spins found at each charge, and include the weakly screened energy of charging a sheet in vacuum. Of the band gaps, only the screened hybrid's and G₀W₀'s have that energy too, so a level just beyond another method's edge (a negative depth) can be inside a free sheet's gap. The screened hybrid's depths can be a few tenths of an eV too large, as its gap is mostly wider than G₀W₀'s and lacks spin–orbit coupling. A substrate or a dielectric would narrow the gap, and make donors and acceptors shallower. A carrier spreads over the cell if its mean weight on the outer half of the atoms is over 60% of that on all. A charge that is only such a carrier isn't counted, and a method that doesn't hold a charge has no value for its levels. A defect that is positive at mid-gap acts as a donor, and one that is negative as an acceptor, while a neutral one may still be a deep trap. There two charges are given where a level lies within 0.1 eV, and a neutral defect's spread carrier counts as given up. The screening length is 2π times the in-plane polarisability. One-electron levels are Kohn–Sham eigenvalues above that method's valence band, aligned by the far atoms with no charge correction. They're among the ten bands on either side of the last filled one, less those that spread over the cell. Without spin or spin–orbit coupling each holds two electrons. HSE06's solid reservoirs have r²SCAN+rVV10's cells, which are scaled to its own minimum unless they hold layers, chains or molecules. In a limit that is rich in one of the host's elements, the monolayer sets the other's, and no further compound is considered. A method in which the monolayer is unstable against its elements has no such limits. Heights count from the bent sheet, and nearest atoms are in Å from the defect's middle, with z along the normal. Moments are Hirshfeld's. A small v is a vacancy.", "notes": ["In HSE06 and r²SCAN+rVV10 neutral Y_ad is metastable, since the same atoms are lower as another defect, which is described at the end. No barrier between them was calculated, and no other neutral value is of that form.", "Y_ad(0) is counted, in r²SCAN+rVV10 and the runs that start from it, with another shape. There: One Ga lies 0.36 Å inwards and 0.92 Å sideways from a site of Ga, with 2 Ga at 2.39 and 2.55 Å, 1 S at 2.67 Å and 1 Y at 2.79 Å. From it, that site's other neighbours are 1 S at 3.60 Å. One S lies 1.40 Å outwards and 0.85 Å sideways from a site of S, with 1 Ga at 2.30 Å and 1 Y at 2.47 Å. From it, that site's other neighbours are 1 Ga at 3.64 Å. One Y lies 1.22 Å beyond the sheet's outer plane of atoms, in line with a site of Ga along the normal, with 3 S at 2.47, 2.60 and 2.68 Å and 2 Ga at 2.79 and 3.66 Å. Those two sites are 2.33 Å apart. The sheet bends by 0.2 Å across the cell.", "Y_ad(-2) fits the model of its charge poorly, so its correction is less sure.", "The charge +3 wasn't tried, and may be stable too."], "host_values": {"lattice_constants_Å": {"HSE06": [3.598], "r²SCAN+rVV10": [3.577], "rev-vdW-DF2": [3.61]}, "bonds_in_HSE06_Å": {"Ga–S": [2.33], "Ga–Ga": [2.46]}, "band_gap_eV": {"HSE06": 3.24, "screened hybrid": 4.29, "r²SCAN+rVV10": 2.81, "rev-vdW-DF2": 2.43, "r²SCAN+rVV10 with spin–orbit coupling": 2.8, "G₀W₀ from r²SCAN, on HSE06's structure": 4.25}, "valence_band_from_the_vacuum_eV": {"HSE06": -6.78, "screened hybrid": -7.34, "r²SCAN+rVV10": -6.49, "rev-vdW-DF2": -6.45, "r²SCAN+rVV10 with spin–orbit coupling": -6.49}, "static_screening_length_in_r²SCAN+rVV10_Å": 32.8, "carriers_trapped_by_the_perfect_sheet": {"about": "In the same cells and methods, the sheet with no defect was searched for a pair of holes or of electrons that traps itself, from joined atoms and broken bonds, and in HSE06 for a single carrier, from a few distortions. A positive depth means that they are lower trapped than in the band, and a negative one that the state is metastable. No barrier to trapping was calculated, and none of this was checked against a measurement.", "states": [{"carriers": "two electrons", "structure_in_HSE06": "Of the host's atoms, these have drawn together: Ga–Ga from 4.36 to 2.71 Å. Of the host's atoms, these have drawn apart: Ga–S from 2.33 to 3.26 Å and Ga–S from 2.33 to 3.27 Å.", "transition": "(0/-2)", "below_the_conduction_band_eV": {"HSE06": -0.64, "screened hybrid": -0.13, "r²SCAN+rVV10": -0.77}}, {"carriers": "a hole", "structure_in_HSE06": "No bond is made or broken. The largest moment is 0.12 μB, on Ga.", "transition": "(+1/0)", "above_the_valence_band_eV": {"HSE06": -0.27, "screened hybrid": 0.25}}, {"carriers": "two holes", "structure_in_HSE06": "Of the host's atoms, these have drawn apart: Ga–Ga from 2.46 to 4.32 Å.", "transition": "(+2/0)", "above_the_valence_band_eV": {"HSE06": -0.43, "screened hybrid": 0.01, "r²SCAN+rVV10": -0.83}}]}, "formation_energy_eV_per_formula_unit": {"HSE06": -1.55, "r²SCAN+rVV10": -1.46, "rev-vdW-DF2": -1.28}}, "formation_energy_when_neutral_eV": {"caution": "Some of these results are doubtful; see the notes after them.", "from hcp Y": {"HSE06": 1.42, "r²SCAN+rVV10": 1.45, "rev-vdW-DF2": 1.25}, "notes_on_the_results": {"caution": ["At the charge 0, r²SCAN+rVV10 has another shape or spin than HSE06, and rev-vdW-DF2 starts from that. At the charge 0 the same atoms were 0.8 eV lower as another defect, in HSE06, which isn't counted."]}}, "energy_released_as_the_free_neutral_atom_joins_the_sheet_eV": {"HSE06": 2.53, "r²SCAN+rVV10": 2.85, "rev-vdW-DF2": 2.98}, "charge_with_the_Fermi_level_at_mid_gap": {"HSE06": "+1", "screened hybrid": "+1", "r²SCAN+rVV10": "+1", "rev-vdW-DF2": "+1"}, "charges_stable_within_the_gap": {"HSE06": [2, 1, 0, -1], "screened hybrid": [2, 1, 0, -1, -2]}, "charge_transition_levels": [{"transition": "(+2/+1)", "from_the_vacuum_eV": {"HSE06": -6.43, "screened hybrid": -6.41, "r²SCAN+rVV10": -6.38, "rev-vdW-DF2": -6.75, "r²SCAN+rVV10 with spin–orbit coupling": -6.39}, "above_the_valence_band_eV": {"HSE06": 0.34, "screened hybrid": 0.92, "r²SCAN+rVV10": 0.11, "rev-vdW-DF2": -0.31, "r²SCAN+rVV10 with spin–orbit coupling": 0.1}, "below_the_conduction_band_eV": {"HSE06": 2.9, "screened hybrid": 3.37, "r²SCAN+rVV10": 2.7, "rev-vdW-DF2": 2.73, "r²SCAN+rVV10 with spin–orbit coupling": 2.7}}, {"transition": "(+1/0)", "caution": "Some of these results are doubtful; see the notes after them.", "from_the_vacuum_eV": {"HSE06": -4.9, "screened hybrid": -4.97, "r²SCAN+rVV10": -4.96, "rev-vdW-DF2": -5.02, "r²SCAN+rVV10 with spin–orbit coupling": -4.96}, "above_the_valence_band_eV": {"HSE06": 1.88, "screened hybrid": 2.37, "r²SCAN+rVV10": 1.54, "rev-vdW-DF2": 1.43, "r²SCAN+rVV10 with spin–orbit coupling": 1.53}, "below_the_conduction_band_eV": {"HSE06": 1.36, "screened hybrid": 1.92, "r²SCAN+rVV10": 1.27, "rev-vdW-DF2": 1.0, "r²SCAN+rVV10 with spin–orbit coupling": 1.27}, "notes_on_the_results": {"caution": ["At the charge 0, r²SCAN+rVV10 has another shape or spin than HSE06, and rev-vdW-DF2 starts from that. At the charge 0 the same atoms were 0.8 eV lower as another defect, in HSE06, which isn't counted."]}}, {"transition": "(0/-1)", "caution": "Some of these results are doubtful; see the notes after them.", "from_the_vacuum_eV": {"HSE06": -4.19, "screened hybrid": -4.22, "r²SCAN+rVV10": -4.18, "rev-vdW-DF2": -4.4, "r²SCAN+rVV10 with spin–orbit coupling": -4.18}, "above_the_valence_band_eV": {"HSE06": 2.59, "screened hybrid": 3.11, "r²SCAN+rVV10": 2.32, "rev-vdW-DF2": 2.04, "r²SCAN+rVV10 with spin–orbit coupling": 2.31}, "below_the_conduction_band_eV": {"HSE06": 0.65, "screened hybrid": 1.18, "r²SCAN+rVV10": 0.49, "rev-vdW-DF2": 0.39, "r²SCAN+rVV10 with spin–orbit coupling": 0.49}, "notes_on_the_results": {"caution": ["At the charge 0, r²SCAN+rVV10 has another shape or spin than HSE06, and rev-vdW-DF2 starts from that. At the charge 0 the same atoms were 0.8 eV lower as another defect, in HSE06, which isn't counted. At the charge -1 the same atoms were 1.8 eV lower as another defect, in r²SCAN+rVV10's rough search, which isn't counted."]}}, {"transition": "(-1/-2)", "caution": "Some of these results are doubtful; see the notes after them.", "from_the_vacuum_eV": {"HSE06": -3.22, "screened hybrid": -3.26, "r²SCAN+rVV10": -3.26, "rev-vdW-DF2": -3.36, "r²SCAN+rVV10 with spin–orbit coupling": -3.26}, "above_the_valence_band_eV": {"HSE06": 3.55, "screened hybrid": 4.07, "r²SCAN+rVV10": 3.23, "rev-vdW-DF2": 3.08, "r²SCAN+rVV10 with spin–orbit coupling": 3.23}, "below_the_conduction_band_eV": {"HSE06": -0.31, "screened hybrid": 0.22, "r²SCAN+rVV10": -0.42, "rev-vdW-DF2": -0.65, "r²SCAN+rVV10 with spin–orbit coupling": -0.42}, "notes_on_the_results": {"caution": ["At the charge -1 the same atoms were 1.8 eV lower as another defect, in r²SCAN+rVV10's rough search, which isn't counted. At the charge -2 the same atoms were 2.7 eV lower as another defect, in r²SCAN+rVV10's rough search, though against the neutral state the counted one then gained most of that in the main cell."]}}], "agreement_of_the_methods": "HSE06, r²SCAN+rVV10 and rev-vdW-DF2 agree on the sign of the formation energy from the elements, and span 0.20 eV, or 14% of the largest. HSE06, screened hybrid, r²SCAN+rVV10 and rev-vdW-DF2 agree on its charge at mid-gap. From the vacuum, the 4 functionals' (+2/+1) levels span 0.37 eV, or 11% of HSE06's gap. From the vacuum, the 4 functionals' (+1/0) levels span 0.12 eV, or 4% of HSE06's gap. From the vacuum, the 4 functionals' (0/-1) levels span 0.22 eV, or 7% of HSE06's gap. From the vacuum, the 4 functionals' (-1/-2) levels span 0.14 eV, or 4% of HSE06's gap.", "states": [{"charge": 2, "method": "HSE06", "net_spin_μB": 1, "structure": "One Y lies 1.69 Å beyond the sheet's outer plane of atoms, in a hollow, with 3 S at 2.67 Å and 3 Ga at 3.57 Å.", "largest_moments_μB": ["Y 0.78"], "Bader_charges_e": ["Y +1.61"], "one_electron_levels_in_the_gap_eV": {"HSE06": ["1.56: up, filled, 74% on Y, 16% on S, 11% on Ga", "2.89 (×2): up, empty, 41% on Ga, 32% on S, 27% on Y", "2.97: up, empty, 45% on Y, 29% on S, 27% on Ga", "3.09 (×2): up, empty, 38% on Y, 35% on Ga, 27% on S", "2.95 (×2): down, empty, 54% on Ga, 36% on S, 9% on Y", "3.05: down, empty, 58% on Ga, 36% on S, 6% on Y", "3.15: down, empty, 49% on Ga, 36% on S, 15% on Y", "3.22 (×2): down, empty, 40% on Y, 31% on Ga, 29% on S"], "r²SCAN+rVV10 with spin–orbit coupling": ["1.51: filled", "2.31 (×2): empty", "2.46 (×2): empty", "2.54 (×2): empty", "2.60 (×2): empty", "2.63: empty", "2.67: empty", "2.71 (×3): empty", "2.78 (×3): empty", "2.80: empty"]}, "charge_correction_eV": 3.53, "nearest_atoms": ["Y 0.00 0.00 3.90", "S 1.77 1.02 2.18", "S -1.77 1.02 2.18", "S 0.00 -2.05 2.18", "Ga 0.00 2.17 1.06", "Ga 1.88 -1.09 1.06", "Ga -1.88 -1.09 1.06"], "next_states_found": [{"higher_by_eV": {"HSE06": 0.18}, "net_spin_μB": 1, "structure": "One Y lies 1.77 Å beyond the sheet's outer plane of atoms, in line with a site of Ga along the normal, with 3 S at 2.66 and 2.69 (×2) Å and 1 Ga at 3.09 Å."}, {"higher_by_eV": {"HSE06": 0.19}, "net_spin_μB": 1, "structure": "One Y lies 1.56 Å beyond the sheet's outer plane of atoms, in line with a site of Ga along the normal, with 3 S at 2.65 Å and 1 Ga at 2.79 Å."}]}, {"charge": 1, "method": "HSE06", "net_spin_μB": 0, "structure": "One S lies 0.69 Å outwards and 0.74 Å sideways from a site of S, with 2 Ga at 2.37 Å and 1 Y at 2.56 Å. From it, that site's other neighbours are 1 Ga at 3.45 Å. One Y lies 1.24 Å beyond the sheet's outer plane of atoms, in a hollow, with 3 S at 2.56 and 2.63 (×2) Å and 1 Ga at 2.66 Å.", "Bader_charges_e": ["S -1.05", "Y +1.80"], "one_electron_levels_in_the_gap_eV": {"HSE06": ["0.66: filled, 45% on Ga, 34% on S, 21% on Y", "2.87: empty, 35% on Y, 34% on S, 30% on Ga", "2.96: empty, 59% on Ga, 36% on S, 5% on Y", "3.01: empty, 50% on Ga, 28% on S, 22% on Y"], "r²SCAN+rVV10 with spin–orbit coupling": ["0.62 (×2): filled", "2.35 (×2): empty", "2.53 (×2): empty", "2.58 (×2): empty", "2.70 (×2): empty", "2.78 (×2): empty"]}, "charge_correction_eV": 0.94, "nearest_atoms": ["S -1.09 -0.64 3.03", "Y 1.09 0.64 3.48", "Ga -2.26 0.67 1.44", "Ga -0.55 -2.31 1.44", "Ga 1.20 0.70 0.82", "S 1.42 2.94 2.25", "S 3.24 -0.24 2.24", "S -2.33 -3.51 2.35", "S -4.20 -0.27 2.35", "S -2.21 2.84 2.34", "S 1.36 -3.35 2.34"], "next_states_found": [{"higher_by_eV": {"HSE06": 1.08}, "net_spin_μB": 2, "structure": "One Y lies 1.94 Å beyond the sheet's outer plane of atoms, with 3 S at 2.74 (×2) and 3.07 Å and 1 Ga at 3.50 Å."}]}, {"charge": 0, "method": "HSE06", "net_spin_μB": 1, "structure": "One S lies 0.69 Å outwards and 0.74 Å sideways from a site of S, with 2 Ga at 2.34 and 2.39 Å and 1 Y at 2.58 Å. From it, that site's other neighbours are 1 Ga at 3.42 Å. One Y lies 0.98 Å beyond the sheet's outer plane of atoms, in line with a site of Ga along the normal, with 3 S at 2.58, 2.60 and 2.62 Å and 2 Ga at 2.69 and 3.74 Å. Around a taken site of S, Ga–Ga has closed from 3.60 to 2.90 Å. Of the host's atoms, these have drawn apart: Ga–S from 2.33 to 3.68 Å.", "largest_moments_μB": ["Ga 0.31", "Y 0.15", "Ga 0.07", "Ga 0.06"], "Bader_charges_e": ["S -1.05", "Y +1.77"], "one_electron_levels_in_the_gap_eV": {"HSE06": ["0.03: up, filled, 64% on S, 36% on Ga", "0.78: up, filled, 48% on Ga, 34% on S, 19% on Y", "1.72: up, filled, 61% on Ga, 28% on S, 10% on Y", "3.13: up, empty, 53% on Ga, 36% on S, 11% on Y", "0.04: down, filled, 64% on S, 36% on Ga", "0.96: down, filled, 49% on Ga, 34% on S, 17% on Y", "2.67: down, empty, 60% on Ga, 28% on S, 13% on Y", "3.19: down, empty, 55% on Ga, 38% on S, 8% on Y"], "r²SCAN+rVV10 with spin–orbit coupling": ["0.08 (×2): filled", "0.45: filled", "0.65: filled", "1.04: filled", "1.81: empty", "2.58: empty", "2.68: empty", "2.77 (×2): empty"]}, "nearest_atoms": ["S -1.12 -0.62 3.04", "Y 1.12 0.62 3.28", "Ga -0.43 -2.21 1.40", "Ga -2.28 0.63 1.44", "Ga 1.22 0.05 0.66", "S 1.36 3.14 2.65", "S 3.36 -0.38 2.34", "S -4.22 -0.33 2.32", "S -2.29 -3.51 2.31", "S 1.37 -3.42 2.31", "S -2.26 2.80 2.36"], "next_states_found": [{"higher_by_eV": {"HSE06": 0.02}, "net_spin_μB": 1, "structure": "One Ga lies 0.39 Å inwards and 0.94 Å sideways from a site of Ga, with 2 Ga at 2.42 and 2.58 Å, 1 S at 2.69 Å and 1 Y at 2.79 Å. From it, that site's other neighbours are 1 S at 3.66 Å. One S lies 1.38 Å outwards and 0.84 Å sideways from a site of S, with 1 Ga at 2.29 Å and 1 Y at 2.47 Å. From it, that site's other neighbours are 1 Ga at 3.66 Å. One Y lies 1.20 Å beyond the sheet's outer plane of atoms, in line with a site of Ga along the normal, with 3 S at 2.47, 2.60 and 2.69 Å and 2 Ga at 2.79 and 3.67 Å. Those two sites are 2.34 Å apart. The sheet bends by 0.2 Å across the cell."}, {"higher_by_eV": {"HSE06": 0.44}, "net_spin_μB": 1, "structure": "One S lies 0.73 Å outwards and 0.87 Å sideways from a site of S, with 2 Ga at 2.34 Å and 1 Y at 2.57 Å. From it, that site's other neighbours are 1 Ga at 3.55 Å. One Y lies 1.31 Å beyond the sheet's outer plane of atoms, in a hollow, with 3 S at 2.57 and 2.71 (×2) Å and 1 Ga at 2.70 Å. The sheet bends by 0.2 Å across the cell."}]}, {"charge": -1, "method": "HSE06", "net_spin_μB": 0, "structure": "One S lies 0.69 Å outwards and 0.69 Å sideways from a site of S, with 2 Ga at 2.32 and 2.41 Å and 1 Y at 2.59 Å. From it, that site's other neighbours are 1 Ga at 3.58 Å. One Y lies 0.98 Å beyond the sheet's outer plane of atoms, in line with a site of Ga along the normal, with 3 S at 2.59, 2.62 and 2.65 Å and 2 Ga at 2.62 and 3.31 Å. Of the host's atoms, these have drawn together: Ga–Ga from 3.60 to 2.54 Å. Of the host's atoms, these have drawn apart: Ga–S from 2.33 to 3.29 Å and Ga–S from 2.33 to 3.69 Å. The sheet bends by 0.2 Å across the cell.", "Bader_charges_e": ["S -1.06", "Y +1.72"], "one_electron_levels_in_the_gap_eV": {"HSE06": ["0.08: filled, 63% on S, 37% on Ga", "0.21: filled, 63% on S, 37% on Ga", "0.84: filled, 49% on Ga, 37% on S, 14% on Y", "1.62: filled, 59% on Ga, 28% on S, 13% on Y"], "r²SCAN+rVV10 with spin–orbit coupling": ["0.08 (×2): filled", "0.22 (×2): filled", "0.80 (×2): filled", "1.53 (×2): filled"]}, "charge_correction_eV": 0.67, "nearest_atoms": ["S -1.10 -0.67 3.00", "Y 1.10 0.67 3.21", "Ga 0.08 -1.75 1.20", "Ga -2.29 0.56 1.44", "Ga 1.36 0.37 0.62", "S 1.32 3.27 2.90", "S 3.32 -0.41 2.25", "S -4.23 -0.38 2.32", "S -2.37 -3.57 2.41", "S 1.39 -3.41 2.27", "S -2.28 2.74 2.36"], "next_states_found": [{"higher_by_eV": {"HSE06": 0.04}, "net_spin_μB": 0, "structure": "One S lies 0.77 Å outwards and 0.89 Å sideways from a site of S, with 2 Ga at 2.31 and 2.36 Å and 1 Y at 2.67 Å. From it, that site's other neighbours are 1 Ga at 3.54 Å. One S lies 0.75 Å outwards and 0.87 Å sideways from a site of S, with 2 Ga at 2.28 and 2.38 Å and 1 Y at 2.59 Å. From it, that site's other neighbours are 1 Ga at 3.63 Å. One Y lies 1.23 Å beyond the sheet's outer plane of atoms, with 4 S at 2.59 (×2), 2.67 and 2.89 Å and 2 Ga at 2.66 and 3.30 Å. Those two sites are 3.59 Å apart, in one plane of atoms. Of the host's atoms, these have drawn together: Ga–Ga from 3.60 to 2.54 Å. Of the host's atoms, these have drawn apart: Ga–S from 2.33 to 3.14 Å. The sheet bends by 0.2 Å across the cell."}]}, {"charge": -2, "method": "HSE06", "net_spin_μB": 1, "structure": "One S lies 0.72 Å outwards and 0.66 Å sideways from a site of S, with 2 Ga at 2.33 and 2.36 Å and 1 Y at 2.63 Å. From it, that site's other neighbours are 1 Ga at 3.55 Å. One Ga lies 0.12 Å inwards and 1.10 Å sideways from a site of Ga, with 2 S at 2.37 and 2.40 Å, 2 Ga at 2.47 and 2.62 Å and 1 Y at 3.15 Å. From it, that site's other neighbours are 1 S at 3.44 Å. One Y lies 0.82 Å beyond the sheet's outer plane of atoms, in line with a site of Ga along the normal, with 3 S at 2.62 (×2) and 2.64 Å and 3 Ga at 2.64, 3.15 and 3.25 Å. Those two sites are 4.29 Å apart. Of the host's atoms, these have drawn together: Ga–Ga from 3.60 to 2.59 Å. Of the host's atoms, these have drawn apart: Ga–S from 2.33 to 3.23 Å, Ga–S from 2.33 to 3.60 Å and Ga–S from 2.33 to 3.72 Å. The sheet bends by 0.2 Å across the cell.", "largest_moments_μB": ["Ga 0.30", "Y 0.18"], "Bader_charges_e": ["S -1.05", "Ga +0.56", "Y +1.76"], "one_electron_levels_in_the_gap_eV": {"HSE06": ["0.08: up, filled, 64% on S, 36% on Ga", "0.17: up, filled, 63% on S, 37% on Ga", "0.20: up, filled, 65% on S, 35% on Ga", "0.62: up, filled, 51% on Ga, 36% on S, 13% on Y", "1.15: up, filled, 58% on Ga, 36% on S, 6% on Y", "1.77: up, filled, 60% on Ga, 27% on S, 13% on Y", "0.09: down, filled, 64% on S, 36% on Ga", "0.20 (×2): down, filled, 64% on S, 36% on Ga", "0.76: down, filled, 52% on Ga, 37% on S, 12% on Y", "1.23: down, filled, 59% on Ga, 35% on S, 6% on Y", "2.76: down, empty, 59% on Ga, 26% on S, 14% on Y"], "r²SCAN+rVV10 with spin–orbit coupling": ["0.09 (×2): filled", "0.17 (×2): filled", "0.23 (×2): filled", "0.61: filled", "0.72: filled", "1.06: filled", "1.12: filled", "1.59: filled", "2.30: empty"]}, "charge_correction_eV": 2.93, "nearest_atoms": ["S 2.48 0.33 2.96", "Ga -0.97 -0.56 1.09", "Y 0.19 1.63 3.02", "Ga 2.84 1.80 1.15", "Ga 2.08 -1.34 1.39", "S 0.16 -2.33 2.24", "S -2.14 0.46 2.88", "S -3.52 -2.49 2.37", "Ga -1.68 -1.24 -1.19", "Ga 0.37 1.57 0.38", "S 0.07 4.26 2.76", "S 5.61 0.65 2.33", "S 3.86 -2.56 2.32", "Ga -3.42 1.62 1.34", "S 3.60 3.76 2.24", "Ga 0.10 -4.45 1.27", "Ga -5.23 -1.48 1.34", "Ga -3.52 -4.45 1.33"], "next_states_found": [{"higher_by_eV": {"HSE06": 0.58}, "net_spin_μB": 1, "structure": "One S lies 0.80 Å outwards and 0.89 Å sideways from a site of S, with 2 Ga at 2.32 and 2.36 Å and 1 Y at 2.76 Å. From it, that site's other neighbours are 1 Ga at 3.57 Å. One Ga lies 0.18 Å outwards and 0.92 Å sideways from a site of Ga, with 2 S at 2.36 and 2.42 Å and 2 Ga at 2.54 and 2.59 Å. From it, that site's other neighbours are 1 S at 3.10 Å. One S lies 0.67 Å outwards and 0.84 Å sideways from a site of S, with 2 Ga at 2.27 and 2.37 Å and 1 Y at 2.59 Å. One Ga lies 0.61 Å inwards and 1.09 Å sideways from a site of Ga, with 3 Ga at 2.39, 2.83 and 2.86 Å, 1 S at 2.48 Å and 1 Y at 2.73 Å. From it, that site's other neighbours are 1 S at 3.67 Å. One Y lies 0.96 Å beyond the sheet's outer plane of atoms, in a hollow, with 4 S at 2.57, 2.59 and 2.76 (×2) Å and 2 Ga at 2.73 and 3.25 Å. The sheet bends by 0.2 Å across the cell."}, {"higher_by_eV": {"HSE06": 0.99}, "net_spin_μB": 1, "structure": "One Ga lies 0.23 Å outwards and 0.92 Å sideways from a site of Ga, with 2 S at 2.32 and 2.38 Å, 2 Ga at 2.56 and 2.59 Å and 1 Y at 3.10 Å. From it, that site's other neighbours are 1 S at 3.05 Å. One S lies 0.80 Å outwards and 0.93 Å sideways from a site of S, with 2 Ga at 2.32 Å and 1 Y at 2.71 Å. From it, that site's other neighbours are 1 Ga at 3.55 Å. One S lies 0.80 Å outwards and 0.80 Å sideways from a site of S, with 2 Ga at 2.27 and 2.38 Å and 1 Y at 2.64 Å. From it, that site's other neighbours are 1 Ga at 3.64 Å. One Y lies 1.46 Å beyond the sheet's outer plane of atoms, in a hollow, with 4 S at 2.64, 2.66, 2.71 and 2.92 Å and 2 Ga at 2.85 and 3.10 Å. Of the host's atoms, these have drawn together: Ga–Ga from 3.60 to 2.53 Å. Of the host's atoms, these have drawn apart: Ga–S from 2.33 to 3.15 Å. The sheet bends by 0.2 Å across the cell."}]}], "lowest_neutral_shapes_of_the_search": [{"method": "r²SCAN+rVV10, roughly, in the small cell", "above_the_lowest_eV": 0.0, "net_spin_μB": 1, "structure": "One Ga lies 0.38 Å inwards and 0.92 Å sideways from a site of Ga, with 2 Ga at 2.40 and 2.56 Å, 1 S at 2.70 Å and 1 Y at 2.78 Å. From it, that site's other neighbours are 1 S at 3.56 Å. One S lies 1.44 Å outwards and 0.86 Å sideways from a site of S, with 1 Ga at 2.31 Å and 1 Y at 2.48 Å. From it, that site's other neighbours are 1 Ga at 3.63 Å. One Y lies 1.21 Å beyond the sheet's outer plane of atoms, in line with a site of Ga along the normal, with 3 S at 2.48, 2.60 and 2.67 Å and 2 Ga at 2.78 and 3.59 Å. Those two sites are 2.33 Å apart."}, {"method": "r²SCAN+rVV10, roughly, in the small cell", "above_the_lowest_eV": 0.02, "net_spin_μB": 1, "structure": "One S lies 0.81 Å outwards and 0.77 Å sideways from a site of S, with 2 Ga at 2.35 and 2.44 Å and 1 Y at 2.56 Å. From it, that site's other neighbours are 1 Ga at 3.44 Å. One Y lies 1.03 Å beyond the sheet's outer plane of atoms, in line with a site of Ga along the normal, with 3 S at 2.56, 2.59 and 2.63 Å and 2 Ga at 2.68 and 3.63 Å. Of the host's atoms, these have drawn together: Ga–Ga from 3.58 to 2.74 Å. Of the host's atoms, these have drawn apart: Ga–S from 2.33 to 3.59 Å."}, {"method": "r²SCAN+rVV10, roughly, in the small cell", "above_the_lowest_eV": 0.42, "net_spin_μB": 1, "structure": "One S lies 0.76 Å outwards and 0.88 Å sideways from a site of S, with 2 Ga at 2.34 and 2.36 Å and 1 Y at 2.56 Å. From it, that site's other neighbours are 1 Ga at 3.50 Å. One Y lies 1.34 Å beyond the sheet's outer plane of atoms, in a hollow, with 3 S at 2.56 and 2.71 (×2) Å and 1 Ga at 2.71 Å."}, {"method": "r²SCAN+rVV10, roughly, in the small cell", "above_the_lowest_eV": 0.52, "net_spin_μB": 1, "structure": "One S lies 0.78 Å outwards and 0.86 Å sideways from a site of S, with 2 Ga at 2.32 and 2.35 Å and 1 Y at 2.67 Å. From it, that site's other neighbours are 1 Ga at 3.54 Å. One Ga lies 0.09 Å outwards and 0.97 Å sideways from a site of Ga, with 2 S at 2.35 and 2.39 Å and 2 Ga at 2.49 and 2.51 Å. From it, that site's other neighbours are 1 S at 3.13 Å. One Y lies 1.28 Å beyond the sheet's outer plane of atoms, in a hollow, with 4 S at 2.56, 2.58, 2.67 and 2.93 Å and 2 Ga at 2.80 and 3.54 Å. Those two sites are 2.33 Å apart. Of the host's atoms, these have drawn apart: Ga–S from 2.33 to 3.39 Å."}], "the_same_neutral_atoms_as_another_defect": {"lower_by_eV": {"HSE06": 0.83, "r²SCAN+rVV10": 0.83}, "method": "HSE06", "net_spin_μB": 1, "structure": "One Ga lies 0.51 Å from the sheet's middle plane, in a hollow, with 4 Ga at 2.43, 2.56 (×2) and 2.60 Å and 1 Y at 2.89 Å. One S lies 2.19 Å outwards and 0.63 Å sideways from a site of S, with 1 Ga at 2.22 Å and 1 Y at 2.52 Å. From it, that site's other neighbours are 1 Ga at 4.29 Å. One Ga lies 1.43 Å outwards and 0.18 Å sideways from a site of Ga, with 3 S at 2.22, 2.32 and 2.34 Å, 1 Ga at 2.56 Å and 1 Y at 3.03 Å. From it, that site's other neighbours are 1 Ga at 4.21 Å. One Y lies 0.44 Å beyond the sheet's outer plane of atoms, in a hollow, with 3 S at 2.52, 2.63 and 2.65 Å and 3 Ga at 2.89, 3.03 and 3.50 Å. A site of Ga is empty, and around it Ga–S is 4.41 and 4.57 Å, against 4.09 Å in the perfect sheet and S–S is 4.01 Å, against 3.60 Å in the perfect sheet. The sheet bends by 0.2 Å across the cell."}, "run_times": ["r²SCAN+rVV10 single point in our DFT code (48 atoms): 14 s on 4 vCPUs (AMD EPYC).", "r²SCAN+rVV10 rough relaxations of the search, up to eight in turn, in our DFT code, 22 runs (49 atoms): 135 to 7,171 s each on 4 vCPUs (AMD EPYC 9755).", "relaxations with a learned potential, and not DFT (49 atoms): 3 s on one shared H100.", "r²SCAN+rVV10 single point in our DFT code, 7 runs (144 to 145 atoms): 38 to 316 s each on 16 vCPUs (AMD EPYC, AMD EPYC 9755).", "r²SCAN+rVV10 relaxation in our DFT code, 12 runs (145 atoms): 155 to 896 s each on 16 vCPUs (AMD EPYC 9755, Intel Xeon 6975P-C).", "HSE06 single point in our DFT code (144 atoms): 14 s on one H200.", "HSE06 relaxation in our DFT code, 20 runs (145 atoms): 15 to 52 s each on one H100.", "r²SCAN+rVV10 search for a lower electronic state in our DFT code, 8 runs (145 atoms): 401 to 720 s each on 16 vCPUs (AMD EPYC 9755).", "HSE06 search for a lower electronic state in our DFT code, 8 runs (145 atoms): 33 to 51 s each on one H100.", "screened hybrid single point in our DFT code (144 atoms): 35 s on one H200.", "screened hybrid single point with a search for a lower electronic state in our DFT code, 5 runs (145 atoms): 57 to 161 s each on one H100.", "rev-vdW-DF2 single point in our DFT code (144 atoms): 43 s on 16 vCPUs (AMD EPYC).", "rev-vdW-DF2 relaxation with a search for a lower electronic state in our DFT code, 5 runs (145 atoms): 184 to 531 s each on 16 vCPUs (AMD EPYC 9755).", "r²SCAN+rVV10 spin–orbit single point in our DFT code (144 atoms): 12 s on one H200.", "r²SCAN+rVV10 spin–orbit single point with a search for a lower electronic state in our DFT code, 5 runs (145 atoms): 20 to 49 s each on one H100."]}